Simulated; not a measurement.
{"formula": "Sr2BiInO6", "space_group": "P2_1/c", "property": "Bader charges", "method": {"name": "r²SCAN, with Bader's analysis of the density", "program": "our DFT code", "known_error": "In our tests on over 100 crystals, our DFT code's and VASP's mean charges of an element differed by 0.01 e in the median, and by about 0.3 e at most, in perchlorates, where our DFT code's match a calculation with all the electrons."}, "notes": ["A Bader charge is not an oxidation state: in a salt it's usually smaller, and in an alloy it also counts how the atoms share the space.", "Our own script averages the atoms' charges, and gives any maximum of the density on a bond between two like atoms of a non-metal or metalloid to those atoms.", "The values leave out spin–orbit coupling.", "The remaining notes are on the crystal's structure and ground state.", "The gap of an oxide of Zn, Cd, In or tetravalent Sn in r²SCAN is often half the real one."], "caution": "The crystal's structure or ground state is in some doubt; see the notes after the results.", "values": {"mean_charges_e": {"Sr": 1.63, "Bi": 2.58, "In": 1.98, "O": -1.3}, "mean_basin_volumes_Å3": {"Sr": 16.4, "Bi": 12.3, "In": 11.4, "O": 14.3}}, "structure": {"cell": {"a": 5.822, "b": 5.909, "c": 10.103, "beta": 125.15}, "sites": [["Sr", "4e", 0.2604, 0.0422, 0.7506], ["Bi", "2a", 0, 0, 0], ["In", "2d", 0.5, 0, 0.5], ["O", "4e", 0.1608, 0.0275, 0.2467], ["O", "4e", 0.249, 0.7119, 0.0464], ["O", "4e", 0.334, 0.2047, 0.0443]], "relaxed_in": "r²SCAN", "starting_structure": "a calculated one from the Alexandria database"}, "ground_state": {"method": "r²SCAN", "program": "our DFT code", "energy_above_hull_meV_per_atom": 0, "magnetic_order": "none"}, "notes_on_the_results": {"notes": ["The remaining notes are on the crystal's structure and ground state.", "Learned potentials relaxed some other structures of this formula and put them higher, and DFT didn't calculate them, so one may still be lower."]}, "run_times": {"this_property": ["Our DFT code, r²SCAN single point with Bader charges (20 atoms, 150 k-points): 12 s on 16 vCPUs (AMD EPYC)."]}}